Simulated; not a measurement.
{"material": "amorphous SiO₂/largely crystalline HfO₂ with an oxide layer of 50% Ba and 50% Ta", "family": "dipole layers between amorphous silica and largely crystalline hafnia", "design": {"dopant": "Ta", "codopant": "Ba", "share": 50}, "added_cations_1e14_per_cm2": {"Ba": 3.63, "Ta": 3.63}, "method": "Learned potentials made this structure. NEP89 quenched the two films, and PET-MAD relaxed them, and then, with every mass set to 25 u, melted the middle of the stack at 5000 K, held it at 3200 K for 4.5 ps, cooled it to 1400 K in 9 ps and then to 100 K, and relaxed it. r²SCAN at 500 eV (PAW, Γ point, dipole correction) then relaxed it for up to 12 steps, towards 0.12 eV/Å. Atoms tagged 0 stayed where the potentials put them, and those tagged 2 moved as one body. The undoped stacks' and crystalline oxides' values were calculated beforehand in the DFT code, with the same PAW files. A threshold shift is the vacuum step of a blank, which is the same stack with a layer of HfO₂, less this stack's.", "check_against_measurements": "This method missed its check: for six elements, differences between mean shifts were 0.32 V off, where 0.25 was allowed and predicting no change gives 0.44. That supports a large change's direction, and not its size. The other quantities are unchecked. No measured shift was compared for Ba.", "limits": "There is no silicon channel, gate metal or fixed charge, and the layer was put at the interface by hand. The potentials have no explicit long-range electrostatics. PET-MAD's energies favour large dipoles more than r²SCAN's do, so it probably exaggerates differences between layers. The slab's free faces can set its gap. The melt's height is fixed by an assumed volume for each oxide, which the added thickness mostly repeats.", "note": "This is one small glass. Its step scatters from glass to glass by 0.6 to 1.2 V, depending on the layer, so only the mean of many is a prediction. A state's shares are as the DFT code divides it among the atoms, and another division would give other shares.", "zero_of_the_shifts": "The blank only adds HfO₂ to HfO₂, which should shift nothing, yet its vacuum step lies 0.26 ± 0.05 V from that of the stack with no layer, for an unknown cause. So the zero of these shifts is unsure by about that much, and those from the blank were mostly more negative than the measured ones.", "threshold_shift_of_all_cells_V": {"mean": -0.731, "standard_error": 0.082, "cells": 128, "mean_from_the_stack_with_no_layer": -0.466}, "r2SCAN": {"vacuum_step_hafnia_less_silica_eV": -0.621, "slab_gap_eV": 3.586, "highest_filled_state_shares": {"O": 0.93, "Si": 0.05, "Hf": 0.0, "Ba": 0.02, "Ta": 0.0}, "lowest_empty_state_shares": {"O": 0.35, "Si": 0.01, "Hf": 0.04, "Ba": 0.03, "Ta": 0.58}, "threshold_shift_V": -1.382, "largest_force_left_eV_per_angstrom": 0.623, "dopants": {"Ba": {"effective_coordination_number": 5.31, "oxygen_bond_angstrom": 2.713, "share_of_its_oxygens_on_Si": 0.46, "share_of_its_oxygens_on_Hf": 0.42}, "Ta": {"effective_coordination_number": 4.41, "oxygen_bond_angstrom": 1.906, "share_of_its_oxygens_on_Si": 0.29, "share_of_its_oxygens_on_Hf": 0.41}}, "Si_O_Si_bridges": 43, "oxygens_on_one_Si": 10, "O_O_bonds": 0}, "structure_from_the_learned_potentials": {"cell_angstrom": [10.5, 10.5, 30.0], "elements": "O O Si O Si Si Si O O O O Si O O O O O O O Si O Si O Si O Si Si O O Si O Si O O O O O Si O O Si O Si Si O O Si O O O O Si Si O O O Si O Si O O O O O O O O Si O Si Si O Hf O O Hf O Hf O O Hf O Hf O O O O O Hf Hf O O Hf O O O O Hf O O Hf O O O O O O O Hf Hf O O O O Hf O Hf O Hf Hf O O Hf Hf Hf O O Hf O O Hf O Hf O O O O Hf O Hf O O O O O Ba O O O Ta O O O Ta Ba O O Ba Ta O Ta O O O O Ba", "tags": "0111000110110110100101010110110110111100010001011111101100011000100111012211111112222121122112112121121111221221212222211222112122222111221121211111111111111111111111", "positions_angstrom": [[1.367, 3.552, 9.098], [0.798, 5.136, 10.921], [6.63, 5.175, 9.675], [6.06, 1.787, 16.072], [2.68, 0.043, 7.303], [1.785, 3.06, 7.602], [7.221, 2.867, 5.987], [5.29, 7.548, 13.056], [9.148, 8.924, 10.955], [1.906, 1.447, 7.535], [6.696, 8.384, 11.071], [4.097, 5.461, 11.529], [5.672, 4.278, 8.69], [2.326, 7.963, 14.237], [4.756, 5.029, 12.944], [3.459, 10.0, 8.649], [3.505, 1.299, 15.322], [0.466, 3.497, 6.677], [2.461, 7.602, 8.629], [1.513, 1.192, 12.396], [6.526, 1.433, 5.586], [1.864, 7.3, 12.893], [8.234, 2.994, 7.339], [7.73, 9.547, 10.614], [9.153, 5.465, 6.609], [5.743, 6.1, 13.679], [6.73, 0.79, 12.767], [6.089, 9.77, 6.82], [5.501, 10.142, 12.513], [5.322, 8.671, 11.882], [8.081, 5.749, 8.928], [0.203, 9.322, 11.006], [1.293, 2.699, 11.695], [5.876, 3.805, 6.2], [2.952, 0.702, 12.056], [1.049, 8.218, 11.813], [5.353, 5.919, 10.508], [1.698, 3.838, 10.655], [10.291, 7.312, 7.922], [7.688, 7.738, 7.397], [4.943, 3.433, 7.51], [7.565, 0.464, 11.357], [8.811, 6.591, 7.73], [9.366, 3.856, 6.457], [3.839, 0.305, 6.155], [4.075, 8.634, 10.784], [5.399, 0.698, 6.552], [3.311, 4.198, 10.803], [9.016, 6.233, 11.574], [7.218, 5.536, 13.328], [2.954, 6.529, 11.912], [10.345, 5.494, 12.149], [8.077, 4.989, 12.115], [5.242, 8.067, 8.61], [7.295, 4.305, 10.879], [1.178, 1.31, 14.02], [3.756, 8.474, 9.181], [8.5, 3.417, 5.067], [6.584, 8.789, 7.987], [8.728, 6.332, 16.596], [0.71, 6.142, 13.333], [1.533, 9.385, 7.006], [3.312, 3.668, 7.3], [7.314, 9.8, 9.036], [7.644, 0.529, 14.074], [0.505, 9.265, 9.399], [5.182, 1.82, 7.742], [1.872, 1.157, 15.505], [9.413, 4.225, 12.772], [4.835, 0.674, 15.971], [1.046, 8.33, 8.185], [0.359, 0.275, 11.672], [8.304, 9.672, 23.398], [4.806, 0.608, 24.925], [4.867, 1.618, 20.853], [1.289, 0.219, 19.602], [1.28, 9.442, 21.235], [4.596, 5.395, 19.458], [8.377, 9.42, 21.156], [5.138, 6.045, 17.696], [10.023, 2.719, 20.789], [10.051, 5.54, 23.117], [1.299, 4.421, 23.402], [3.054, 0.284, 23.114], [3.052, 5.532, 23.107], [6.536, 4.242, 19.334], [10.054, 0.289, 23.106], [2.92, 6.612, 19.252], [1.196, 5.453, 19.615], [6.554, 7.008, 24.499], [1.302, 0.606, 24.927], [4.725, 4.125, 21.22], [4.655, 0.1, 19.456], [1.299, 3.048, 24.876], [1.497, 2.621, 16.267], [10.045, 6.673, 19.271], [4.798, 3.05, 24.88], [8.406, 5.477, 19.729], [3.051, 3.006, 22.92], [4.583, 0.128, 17.464], [6.551, 2.79, 20.823], [8.301, 5.86, 24.933], [8.316, 6.866, 21.177], [1.295, 4.145, 21.248], [1.28, 6.917, 21.102], [1.272, 1.612, 21.113], [10.052, 8.263, 22.92], [6.552, 8.261, 22.916], [6.646, 8.126, 20.729], [10.053, 7.01, 24.505], [4.803, 5.858, 24.922], [2.879, 4.115, 19.237], [10.054, 3.013, 22.919], [8.263, 4.132, 21.301], [3.054, 7.005, 24.495], [3.053, 8.257, 22.911], [10.054, 1.756, 24.5], [6.554, 0.289, 23.109], [6.554, 1.754, 24.504], [3.023, 2.742, 20.8], [8.241, 1.612, 20.859], [8.304, 0.606, 24.926], [1.303, 9.671, 23.398], [3.053, 1.755, 24.504], [10.064, 8.072, 20.8], [4.766, 9.364, 21.23], [8.302, 8.302, 24.872], [3.06, 7.993, 20.789], [4.802, 8.3, 24.869], [8.305, 3.048, 24.874], [4.802, 4.417, 23.401], [6.554, 5.536, 23.11], [8.303, 4.423, 23.404], [4.958, 6.897, 20.743], [7.175, 6.889, 18.93], [7.398, 4.228, 16.816], [1.305, 8.3, 24.871], [4.804, 9.671, 23.398], [2.98, 9.34, 19.289], [8.399, 0.18, 19.286], [1.305, 5.859, 24.928], [6.684, 1.709, 18.878], [6.548, 3.01, 22.923], [6.542, 9.625, 19.372], [1.459, 10.439, 16.441], [4.652, 1.676, 10.727], [10.136, 1.393, 19.186], [8.754, 8.78, 15.017], [3.108, 4.974, 15.591], [6.919, 6.559, 16.922], [5.504, 9.946, 15.184], [8.328, 0.118, 17.197], [6.08, 2.205, 12.626], [6.244, 2.99, 17.515], [9.728, 4.141, 15.602], [10.116, 9.37, 19.179], [1.238, 5.191, 17.497], [3.851, 7.977, 16.199], [7.517, 9.899, 15.645], [9.965, 4.142, 19.358], [2.621, 4.019, 16.965], [2.94, 1.382, 19.26], [4.468, 3.438, 17.543], [6.706, 8.365, 16.704], [5.814, 6.274, 15.258], [0.092, 8.244, 16.562]]}, "structure_after_r2SCAN": {"cell_angstrom": [10.5, 10.5, 30.0], "elements": "O O Si O Si Si Si O O O O Si O O O O O O O Si O Si O Si O Si Si O O Si O Si O O O O O Si O O Si O Si Si O O Si O O O O Si Si O O O Si O Si O O O O O O O O Si O Si Si O Hf O O Hf O Hf O O Hf O Hf O O O O O Hf Hf O O Hf O O O O Hf O O Hf O O O O O O O Hf Hf O O O O Hf O Hf O Hf Hf O O Hf Hf Hf O O Hf O O Hf O Hf O O O O Hf O Hf O O O O O Ba O O O Ta O O O Ta Ba O O Ba Ta O Ta O O O O Ba", "tags": "0111000110110110100101010110110110111100010001011111101100011000100111012211111112222121122112112121121111221221212222211222112122222111221121211111111111111111111111", "positions_angstrom": [[1.367, 3.552, 9.098], [0.688, 4.993, 10.995], [6.636, 5.166, 9.673], [5.811, 1.465, 15.914], [2.68, 0.043, 7.303], [1.785, 3.06, 7.602], [7.221, 2.867, 5.987], [5.251, 7.439, 12.933], [9.111, 8.811, 10.88], [1.906, 1.447, 7.535], [6.654, 8.337, 11.013], [4.046, 5.426, 11.4], [5.672, 4.278, 8.69], [2.383, 8.042, 14.028], [4.68, 4.895, 12.788], [3.459, 10.0, 8.649], [3.134, 1.163, 15.234], [0.466, 3.497, 6.677], [2.461, 7.602, 8.629], [1.356, 1.086, 12.516], [6.526, 1.433, 5.586], [1.856, 7.277, 12.787], [8.234, 2.994, 7.339], [7.712, 9.488, 10.596], [9.153, 5.465, 6.609], [5.591, 5.985, 13.562], [6.728, 0.636, 12.776], [6.089, 9.77, 6.82], [5.453, 10.073, 12.449], [5.282, 8.603, 11.829], [8.081, 5.749, 8.928], [0.144, 9.265, 10.981], [1.384, 2.538, 11.639], [5.876, 3.805, 6.2], [2.786, 0.471, 12.398], [0.997, 8.129, 11.703], [5.325, 5.916, 10.445], [1.653, 3.769, 10.661], [10.291, 7.312, 7.922], [7.688, 7.738, 7.397], [4.943, 3.433, 7.51], [7.607, 0.368, 11.4], [8.811, 6.591, 7.73], [9.366, 3.856, 6.457], [3.839, 0.305, 6.155], [4.021, 8.626, 10.773], [5.399, 0.698, 6.552], [3.259, 4.162, 10.712], [8.967, 6.201, 11.688], [7.104, 5.433, 13.391], [2.907, 6.481, 11.788], [10.297, 5.437, 12.239], [8.028, 4.946, 12.191], [5.242, 8.067, 8.61], [7.277, 4.307, 10.904], [0.831, 1.372, 14.081], [3.756, 8.474, 9.181], [8.5, 3.417, 5.067], [6.584, 8.789, 7.987], [7.964, 6.032, 17.3], [0.718, 6.153, 13.323], [1.533, 9.385, 7.006], [3.312, 3.668, 7.3], [7.314, 9.8, 9.036], [7.514, 0.11, 14.09], [0.505, 9.265, 9.399], [5.182, 1.82, 7.742], [1.547, 1.299, 15.579], [9.355, 4.191, 12.883], [4.473, 0.505, 15.816], [1.046, 8.33, 8.185], [0.234, 0.19, 11.726], [7.861, 9.842, 23.168], [4.363, 0.777, 24.695], [4.456, 1.781, 20.631], [0.865, 0.374, 19.196], [0.838, 9.62, 20.982], [4.307, 5.614, 19.478], [7.947, 9.58, 20.972], [4.314, 5.699, 17.385], [9.584, 2.866, 20.512], [9.609, 5.71, 22.886], [0.857, 4.591, 23.172], [2.611, 0.454, 22.884], [2.61, 5.701, 22.877], [6.063, 4.126, 18.92], [9.611, 0.459, 22.876], [2.603, 6.751, 19.132], [0.877, 5.591, 19.409], [6.111, 7.177, 24.268], [0.859, 0.776, 24.696], [4.368, 4.287, 21.026], [4.241, 0.206, 19.268], [0.856, 3.218, 24.646], [1.324, 2.823, 16.221], [9.738, 6.829, 19.06], [4.356, 3.219, 24.65], [8.033, 5.654, 19.344], [2.609, 3.175, 22.69], [4.186, -0.049, 17.29], [6.155, 2.887, 20.583], [7.858, 6.03, 24.702], [7.897, 7.078, 20.774], [0.873, 4.288, 21.003], [0.863, 7.042, 20.916], [0.823, 1.783, 20.735], [9.61, 8.432, 22.689], [6.11, 8.431, 22.685], [6.136, 8.185, 20.601], [9.611, 7.18, 24.274], [4.36, 6.028, 24.691], [2.601, 4.238, 19.026], [9.611, 3.183, 22.688], [7.819, 4.312, 20.975], [2.611, 7.174, 24.265], [2.61, 8.427, 22.681], [9.612, 1.926, 24.27], [6.112, 0.458, 22.878], [6.111, 1.924, 24.274], [2.608, 2.863, 20.539], [7.82, 1.741, 20.678], [7.862, 0.776, 24.696], [0.86, 9.841, 23.167], [2.611, 1.924, 24.274], [9.673, 8.229, 20.606], [4.273, 9.57, 21.019], [7.86, 8.471, 24.642], [2.58, 8.185, 20.608], [4.36, 8.469, 24.639], [7.862, 3.218, 24.644], [4.36, 4.586, 23.171], [6.111, 5.706, 22.88], [7.861, 4.593, 23.174], [4.398, 7.082, 20.864], [6.094, 6.628, 19.044], [6.753, 4.084, 16.274], [0.862, 8.47, 24.64], [4.362, 9.84, 23.168], [2.519, 9.453, 19.04], [7.927, 0.219, 19.164], [0.862, 6.029, 24.698], [6.257, 1.606, 18.659], [6.105, 3.179, 22.693], [6.099, 9.593, 19.215], [0.998, 10.702, 16.616], [4.378, 1.629, 11.042], [9.596, 1.51, 18.906], [7.98, 8.099, 15.111], [2.775, 5.13, 15.191], [6.105, 6.264, 16.882], [5.05, 9.71, 15.031], [7.876, -0.3, 17.08], [6.132, 2.082, 12.734], [5.775, 2.868, 17.246], [9.394, 4.09, 15.894], [9.68, 9.477, 18.984], [0.991, 5.468, 17.263], [3.245, 8.03, 16.232], [6.966, 9.514, 15.593], [9.6, 4.271, 19.041], [2.475, 4.338, 16.714], [2.577, 1.486, 19.025], [3.982, 3.083, 17.106], [5.954, 8.076, 16.791], [5.398, 6.142, 15.117], [-0.546, 8.201, 16.65]]}, "run_times": ["melt and quench of 2 cells with the learned potential PET-MAD, 64 runs (166 atoms): 1,967 to 9,373 s each on 4 vCPUs (AMD EPYC, Intel Xeon).", "r²SCAN relaxation, 128 runs (166 atoms): 128 to 1,095 s each on 16 vCPUs (AMD EPYC, Intel Xeon).", "HSE06 single point, 4 runs (166 atoms): 546 to 1,048 s each on 16 vCPUs (AMD EPYC, Intel Xeon)."]}